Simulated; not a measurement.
{"capacitor": "A film of wurtzite Ga₀.₆₇Sc₀.₃₃N (0001), 8 cation planes thick, at the polar bulk's lattice, between N-ended HfN(111) electrodes", "model": "It's a periodic stack at 0 K, which starts as one domain with abrupt, coherent interfaces, though the search may move their outermost anions. One slab of the electrode joins the film's top to the next image's bottom, which shorts the capacitor. The cell's area is 28.4 Å², each plane has 3 of the film's cations, and the electrodes are strained onto it. The alloy is one ordered arrangement, with the same composition in every layer, and its rarer cations in zigzag chains of neighbours across the film, so its gap can differ from a random alloy's. Unless a change is named, the film starts stoichiometric, in whole bilayers. Polarisation is counted from the flat, layered form's, so it points to the metal-polar face.", "method": "Plane-wave PAW DFT in VASP 6.6.1 at 520 eV, with 5 irreducible k-points, Gaussian smearing of 0.15 eV and no spin. For each face the learned potential PET-MAD proposed structures, from a basin-hopping search of the registry and the outermost atoms' places, at one orientation of the electrode. Where it found several low ones, they were ranked by three DFT steps each, in a film of 6 cation planes whose middle was held as in the bulk. The whole stack's atoms and its third cell vector were then relaxed in r²SCAN+rVV10, with PET-MAD proposing the steps. Every other method is a single point on that structure. A barrier is the distance from the Fermi level to the film's band edge, extrapolated to its outermost cations along the straight line of the electrostatic potential at its middle's atoms, whose slope is the field. In a polar (001) fluorite that line is fitted with a tail from each face, which falls to 31% a plane, so its field is the one that the middle would have without the faces' distortions. r²SCAN+rVV10's edges are those of a crystal that repeats the film's middle, on a Γ-centred mesh and without spin–orbit coupling. Each other method's edges are those, moved by its difference from r²SCAN+rVV10 in the bulk. r²SCAN+rVV10, PBEsol, LDA and RPBE, whose gaps are too small, are each self-consistent in the whole stack. The values with HSE06's edges keep r²SCAN+rVV10's potential and Fermi level in the stack. The polarisation is the Berry phase of the crystal that repeats the middle, and the displacement field adds the electrons' response to the film's field, by PBEsol's optical permittivity. A layer's offset is null where it lacks a fifth or more of the bulk's anions. A contact is a pair within 1.2 times the sum of its covalent radii, and isn't a bond where anions lie between two metals.", "known_errors": "These ideal interfaces miss our marks against measured ones, which are rough, oxidised and full of defects. Our 52 barriers with HSE06's edges are a mean of 0.6 eV (28%) off, counting three that we couldn't calculate as wholly wrong, and their changes between electrodes 0.47 eV (94%), with 71% of signs right. In GaN the Fermi level always came out too near the valence band, by up to 1.2 eV. In our own tests, HSE06 in the whole stack differed from its edges alone by a mean of 0.15 eV, and by up to 0.7 (25%). An electrode twice as thick moved two stacks' barriers by up to 0.07 eV (3%), and Quantum ESPRESSO matched VASP's PBEsol barriers to a mean of 0.01 eV (under 1%). The barriers' changes on switching also miss our mark. Eight are a mean of 0.7 eV (130%) from measured ones, which is worse than guessing no change. SrRuO₃'s screening length on BaTiO₃ is 2.1 and 3.4 times two measured ones. An electrode twice as thick moved two stacks' changes by 0.05 eV (14 and 10%). Faces of nearly the same energy can have very different barriers, and the search can miss a lower one. Between HfO₂, Hf₀.₅Zr₀.₅O₂ and ZrO₂ on one electrode, beyond the usual shift between those films, 30% of the barriers differed by over 0.25 eV (14% of their mean), and the worst by 2.5 eV, which can reverse the change on switching. So such a difference may come from the face that was found, and not from the film or electrode.", "numerical_checks": "The relaxation took 5 DFT points, and left a largest force of 0.018 eV/Å. A single point with spin ended with no moment over 0.05 µB. A finer k-mesh moves PBEsol's barriers by up to 0.025 eV (0.8% of its gap), and the voltage across the film from -1.416 to -1.422 V (by 0%).", "the_film's_bulk": {"lattice": "stress-free", "atoms_in_its_cell": 12, "that_cell's_r²SCAN+rVV10_edges_A": [5.725, 5.725, 5.174], "angles_deg": [90.0, 90.0, 120.0], "gaps_eV": {"r²SCAN+rVV10": 3.49, "PBEsol": 3.05, "LDA": 3.09, "RPBE": 3.19, "HSE06": 4.32}, "the_polar_phase's_r²SCAN+rVV10_polarisation_across_the_film_uC_per_cm2": 114.9, "its_PBEsol_optical_permittivity": 6.32}, "the_electrodes": {"crystal": "rock-salt HfN", "face": "N-ended HfN(111)", "r²SCAN+rVV10_bulk_a_b_c_A": [4.513, 4.513, 4.513], "principal_strains_to_fit_the_film_percent": [3.6, 3.6], "atomic_planes": 11, "atoms_in_its_first_plane": {"N": 3}}, "on_switching": {"about": "The downward state is the upward one inverted. Each polarity has its own lowest interfaces, so these include any change in their bonding or registry, which a real electrode may not follow. The effective screening length is ε₀ times the barrier's change over the displacement field's, and is negative where that bonding outweighs the imperfect screening.", "either_electrode": {"electron_barrier_with_the_polarisation_pointing_away_less_towards_it_eV": {"r²SCAN+rVV10": 1.58, "PBEsol": 1.42, "LDA": 1.42, "RPBE": 1.46, "the_methods_agree_in_sign": "yes", "PBEsol_on_a_finer_k-mesh": 1.42}, "r²SCAN+rVV10_effective_screening_length_A": 0.068}}, "polarised_upwards": {"outcome": "It stays polar, with 94% of the bulk's polarisation across its middle.", "between_the_outermost_cation_planes_A": 17.93, "barriers_at_the_bottom_and_top_eV": {"HSE06's edges on r²SCAN+rVV10's line-up": {"for_electrons": [3.14, 1.56], "for_holes": [1.1, 2.68]}, "r²SCAN+rVV10": {"for_electrons": [2.81, 1.23], "for_holes": [0.6, 2.18]}, "PBEsol": {"for_electrons": [2.52, 1.1], "for_holes": [0.45, 1.86]}, "LDA": {"for_electrons": [2.58, 1.16], "for_holes": [0.44, 1.85]}, "RPBE": {"for_electrons": [2.62, 1.16], "for_holes": [0.48, 1.95]}, "PBEsol_on_a_finer_k-mesh": {"for_electrons": [2.5, 1.08], "for_holes": [0.47, 1.89]}}, "upward_field_in_the_film_MV_per_cm": {"r²SCAN+rVV10": -8.8, "PBEsol": -7.9, "LDA": -7.9, "RPBE": -8.1}, "r²SCAN+rVV10_in_the_middle": {"upward_polarisation_of_its_structure_at_no_field_uC_per_cm2": 108.3, "upward_displacement_field_uC_per_cm2": 103.4, "strain_across_the_film_percent": -0.4}, "r²SCAN+rVV10_cation_planes_from_the_bottom": {"height_A": [0.0, 2.52, 5.1, 7.67, 10.25, 12.82, 15.37, 17.93], "cations'_offset_above_their_layer's_anions_A": [0.51, 0.52, 0.54, 0.55, 0.55, 0.54, 0.53, 0.53], "that_offset_in_the_bulk_A": [0.58, 0.58, 0.58, 0.58, 0.58, 0.58, 0.58, 0.58], "states_at_the_Fermi_level_per_eV_and_cation": [6.4e-05, 1.4e-05, 3.8e-06, 4.4e-06, 1.6e-05, 0.00015, 0.0008, 0.004], "cations'_mean_Bader_charge_e": [1.7, 1.71, 1.7, 1.7, 1.7, 1.7, 1.7, 1.72]}, "r²SCAN+rVV10_interfaces": {"bottom": {"outermost_cations_to_the_electrode's_first_plane_A": 3.33, "that_plane's_buckling_A": 0.21, "outermost_non-metals'_heights_beyond_those_cations_A": {"N": [0.08, 0.73, 0.73]}, "contacts_from_the_film_to_the_electrode": [{"pair": "N–Hf", "per_nm2": 7.0, "shortest_and_mean_A": [2.05, 2.05]}, {"pair": "Ga–Hf", "per_nm2": 14.1, "shortest_and_mean_A": [3.34, 3.36]}, {"pair": "Sc–Hf", "per_nm2": 7.0, "shortest_and_mean_A": [3.38, 3.38]}], "Bader_charge_of_the_electrode's_nearer_half_e_per_nm2": 3.43, "outermost_non-metals'_mean_Bader_charges_e": {"N": -1.7}, "search": "PET-MAD relaxed 192 structures, and DFT tried 2. In J/m² over the chosen one they had 0.00, 0.27 in r²SCAN+rVV10, roughly, and 0.00, 0.31 on PET-MAD."}, "top": {"outermost_cations_to_the_electrode's_first_plane_A": 2.02, "that_plane's_buckling_A": 0.01, "outermost_non-metals'_heights_beyond_those_cations_A": {"N": [-0.55, -0.52, -0.52]}, "contacts_from_the_film_to_the_electrode": [{"pair": "Ga–N", "per_nm2": 7.0, "shortest_and_mean_A": [1.98, 1.98]}, {"pair": "Sc–N", "per_nm2": 3.5, "shortest_and_mean_A": [2.12, 2.12]}, {"pair": "Ga–Hf", "per_nm2": 21.1, "shortest_and_mean_A": [3.47, 3.48]}, {"pair": "Sc–Hf", "per_nm2": 10.6, "shortest_and_mean_A": [3.59, 3.59]}], "Bader_charge_of_the_electrode's_nearer_half_e_per_nm2": -3.77, "outermost_non-metals'_mean_Bader_charges_e": {"N": -1.69}, "search": "PET-MAD relaxed 192 structures, and DFT tried 2. In J/m² over the chosen one they had 0.00, 0.29 in r²SCAN+rVV10, roughly, and 0.00, 0.30 on PET-MAD."}}, "r²SCAN+rVV10_structure": {"formula": "N42Sc8Ga16Hf15", "cell_A": [[5.725, 0.0, 0.0], [-2.862, 4.958, 0.0], [0.124, 0.0, 35.59]], "atoms_x_y_z_A": "N -1.07 4.96 -8.31; N 4.65 1.66 -8.24; N 1.79 3.29 -8.24; Hf 2.68 4.96 -6.83; Hf -0.07 3.24 -6.78; Hf 2.79 1.71 -6.78; N 0.75 4.96 -5.95; N -1.97 3.41 -5.93; N 0.89 1.54 -5.93; Hf 1.75 0.00 -4.20; N 2.72 1.60 -3.40; N -0.15 3.36 -3.40; N 5.70 0.00 -3.19; Hf 4.64 1.68 -2.78; Hf 1.77 3.28 -2.78; N 4.63 1.77 -0.73; N 1.77 3.20 -0.73; N 1.90 0.00 -0.08; Sc 5.63 0.00 -0.02; Ga -0.06 3.28 0.01; Ga 2.80 1.68 0.01; N 0.07 3.14 1.94; N 2.93 1.83 1.94; N 5.56 0.01 2.10; Sc 1.94 0.00 2.34; Ga 4.73 1.69 2.61; Ga 1.87 3.27 2.61; N 4.67 1.77 4.55; N 1.81 3.20 4.55; N 1.98 0.01 4.57; Sc 5.67 0.01 5.03; Ga -0.03 3.30 5.13; Ga 2.83 1.67 5.13; N 0.04 3.22 7.09; N 2.90 1.75 7.09; N 5.62 0.01 7.20; Sc 1.93 0.01 7.65; Ga 4.74 1.68 7.68; Ga 1.88 3.29 7.68; N 4.67 1.75 9.65; N 1.81 3.21 9.65; N 1.95 0.00 9.81; Sc 5.64 0.00 10.23; Ga -0.03 3.27 10.26; Ga 2.84 1.69 10.26; N 0.05 3.20 12.22; N 2.91 1.76 12.22; N 5.62 0.00 12.41; Sc 1.96 0.00 12.78; Ga 4.74 1.70 12.85; Ga 1.88 3.26 12.85; N 4.66 1.78 14.80; N 1.80 3.18 14.80; N -0.87 4.96 14.95; Sc 2.78 4.96 15.25; Ga -0.01 3.27 15.43; Ga 2.85 1.69 15.44; N 2.73 4.96 17.38; N 0.05 3.19 17.41; N 2.92 1.76 17.41; Sc -0.97 4.96 17.84; Ga 4.76 1.64 17.97; Ga 1.90 3.31 17.98; N 4.76 1.65 19.95; N 1.90 3.30 19.95; N -0.96 4.96 19.96; Hf 2.85 4.96 20.88; Hf -0.01 3.30 20.89; Hf 2.85 1.65 20.89; N 0.96 4.96 22.25; N 0.94 1.66 22.25; N 3.80 3.29 22.25; Hf 1.91 3.31 23.58; Hf -0.96 4.96 23.58; Hf 4.77 1.65 23.58; N 2.87 1.66 24.82; N 2.86 4.96 24.82; N 0.00 3.30 24.82; Hf 0.97 1.64 26.04; Hf -1.89 3.31 26.04; Hf 0.94 4.96 26.04"}}, "notes_on_the_results": {"doubts": ["In this stack, the bottom electrode's plane 2, counted from the film, rearranged, with atoms 0.7 Å (rms) from its crystal's sites."]}, "run_times": ["r²SCAN+rVV10 relaxation of the film's bulk crystal in VASP (12 atoms): 2,626 s on 32 vCPUs (AMD EPYC).", "r²SCAN+rVV10, PBEsol, LDA, RPBE, TASK band edges of the film's bulk crystal in VASP (12 atoms): 239 s on 32 vCPUs (AMD EPYC).", "HSE06 band edges of the film's bulk crystal in VASP (12 atoms): 3,749 s on 32 vCPUs (AMD EPYC).", "r²SCAN+rVV10 Berry phases and PBEsol optical permittivity of the film's bulk crystal in VASP (12 atoms): 886 s on 32 vCPUs (AMD EPYC).", "r²SCAN+rVV10 relaxation of an electrode's bulk crystal in VASP (8 atoms): 1,082 s on 16 vCPUs (AMD EPYC).", "search for an interface's structure with the learned potential PET-MAD, 2 runs (57 atoms): 272 to 345 s each on 32 vCPUs (AMD EPYC).", "first relaxation of a capacitor with the learned potential PET-MAD, 4 runs (69 to 81 atoms): 13 to 17 s each on 8 vCPUs (AMD EPYC).", "r²SCAN+rVV10 relaxation of a capacitor in VASP, with steps from PET-MAD, 4 runs (69 to 81 atoms): 1,570 to 3,409 s each on 32 vCPUs (AMD EPYC, Intel Xeon).", "r²SCAN+rVV10 single point of a capacitor in VASP, with Bader charges by critic2 (81 atoms): 907 s on 32 vCPUs (AMD EPYC).", "PBEsol, LDA, RPBE single points of a capacitor in VASP (81 atoms): 746 s on 32 vCPUs (AMD EPYC).", "PBEsol single point of a capacitor in VASP (81 atoms): 818 s on 32 vCPUs (AMD EPYC).", "r²SCAN+rVV10 single point of a capacitor with spin in VASP (81 atoms): 2,771 s on 32 vCPUs (Intel Xeon).", "r²SCAN+rVV10 band edges and Berry phase of a crystal that repeats the film's middle in VASP (12 atoms): 81 s on 32 vCPUs (Intel Xeon)."]}